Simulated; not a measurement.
{"formula": "CeO2", "space_group": "Fm-3m", "property": "point defect", "of": {"defect": "interstitial W"}, "method": {"name": "r²SCAN supercell at one k-point, searched from several starting structures in PBEsol, relaxed in VASP, given its energies by single points in our DFT code, corrected for its size, and set against HSE06's band edges, with VASP's changes of energy in a larger supercell of 117 atoms", "program": "VASP 6.6.1 for the supercells' structures, with our DFT code for their energies, our DFT code for the band edges and the permittivity, and pydefect 0.10.1 for the correction", "known_error": "Twenty-nine levels of Ti to Cu, nearly all in tetrahedral semiconductors, were 0.2 eV from measured ones on average, but both in gaps of over 3.5 eV were 0.8 too high; formation energies were 0.5 eV off for Schottky and Frenkel pairs, nearly all in halides, and a like calculation of neutral oxygen vacancies was 0.8 eV off; those tests had no larger supercell and no 4d or 5d guest. All those tests but the oxygen vacancies' had VASP's energies for the supercells, and not our DFT code's. The cells weren't relaxed again in our DFT code, which would usually change the energies only slightly. A capture's relaxation and emission peak are more sensitive to that."}, "notes": ["Charges from +6 to +2 were calculated, in a supercell of 60 atoms whose images lie 10.2 Å apart. There, at one mean-value k-point, away from Γ, VASP relaxed eleven defect structures with PBEsol, and then, with r²SCAN, the best at each charge that the defect held. A relaxation stops, often at its first step in the second functional, once it is predicted to gain under 4 meV more in the first or 8 meV in the second, and that gain is counted. One that runs out of steps may have up to 50 meV left. The size correction (after Kumagai and Oba) uses a static permittivity of 29.", "Spin–orbit coupling is left out, though it is strong in the 5d shell of W, so any level or spin that involves that shell is less sure.", "The remaining notes are on the crystal's structure and ground state.", "The gap in r²SCAN is typically 20 to 30% too narrow, by our tests."], "caution": "Some of these results are doubtful; see the notes after them.", "values": {"host_band_gap_eV": 3.51, "stable_charges": [6, 4, 3, 2, 1], "further_charges_may_be_stable": true, "transition_levels": [{"charges": "+6/+4", "above_valence_band_eV": 1.63, "below_conduction_band_eV": 1.88}, {"charges": "+4/+3", "above_valence_band_eV": 2.01, "below_conduction_band_eV": 1.5}, {"charges": "+3/+2", "above_valence_band_eV": 2.03, "below_conduction_band_eV": 1.48}, {"charges": "+2/+1", "above_valence_band_eV": null, "below_conduction_band_eV": null}], "formation_energy_with_fermi_level_at_valence_band_top_eV": {"+6": null, "+5": -9.27, "+4": -7.69, "+3": -5.68, "+2": -3.65, "+1": null}, "formation_energy_with_fermi_level_in_mid_gap_eV": -0.66, "growth_for_these_energies": {"favours_the_defect": "most", "chemical_potentials_from_elements_at_0_K_eV": {"W": -0.33}, "in_equilibrium_with": ["solid Ce₁₁O₂₀ from the Materials Project", "solid Ce₂WO₆ from the Materials Project"]}, "unpaired_electrons": {"+6": 0, "+4": 2, "+3": 1, "+2": 0}, "capture_of_a_carrier": {"charge_before": 6, "captures": "electron", "zero_phonon_line_eV": 1.83, "relaxation_energy_eV": null, "mean_phonon_energy_meV": null, "huang_rhys_factor": null, "classical_barrier_to_nonradiative_capture_eV": null, "emission_peak_if_radiative_eV": null, "emission_width_at_300_K_eV": null}}, "structure": {"cell": {"a": 5.438}, "sites": [["Ce", "4a", 0, 0, 0], ["O", "8c", 0.25, 0.25, 0.25]], "relaxed_in": "r²SCAN", "starting_structure": "a measured one from the Crystallography Open Database"}, "ground_state": {"method": "r²SCAN", "program": "our DFT code", "energy_above_hull_meV_per_atom": 0, "magnetic_order": "none"}, "notes_on_the_results": {"notes": ["Aligned by the mean electrostatic potential, HSE06's valence-band top lies 0.56 eV below r²SCAN's, and its conduction-band bottom 0.79 eV above r²SCAN's, whose gap is 2.16 eV with the supercell's settings. Unless it is said below, a deep level stays put while those edges move, so its depth changes by that edge's shift.", "The formation energies and levels are from single points in our DFT code with r²SCAN, at the same k-point, on the structures that VASP relaxed: the perfect cell's and the defect's at charges of +6, +5, +4, +3 and +2. The elements' energies are our DFT code's too, as the chemical potentials are. The structures, the spins, the orbitals that decide which states count, the band masses, the changes in the larger supercell and the relaxation that follows a capture are VASP's. So are r²SCAN's own gap and band edges above, and the energy by which the perfect crystal traps a carrier, which therefore compares only roughly with the energies here.", "With r²SCAN, VASP also relaxed the states that are stable or nearly so in a larger supercell, of 117 atoms whose images lie 12.8 Å apart, and corrected them likewise. That changed their energies by −0.07 eV at +6, −0.08 eV at +5, 0.00 eV at +4, +0.01 eV at +3 and −0.02 eV at +2. The results include those changes, while the structures, the relaxation that follows a capture and any other state's energy are the first cell's. Counting from the valence-band top, the first cell alone gave (+6/+4) at 1.60 eV; (+4/+3) at 2.00 eV; (+3/+2) at 2.06 eV; (+2/+1) not settled; (+1/0) not settled.", "The level (+6/+4) takes more than one electron at once, but there the charge +5 lies 0.05 eV higher, so near that a negative U isn't shown. The level (+2/+1) isn't settled: at a charge of +1, its electron might trap itself in so polar a crystal, and no distortion that would trap it was calculated. It isn't known whether the defect can turn negative.", "At a charge of +4, with two unpaired electrons and 65% of the atoms' spin on one W, it has 8 O at 2.12 to 2.17 Å. At a charge of +3, with one unpaired electron and 72% of the atoms' spin on one W, it has 8 O at 2.17 Å. At a charge of +2, it has 8 O at 2.19 Å. At a charge of +6, it has 5 O at 1.84 to 2.24 Å.", "From its element at 0 K, whatever else that would form, it costs 0.33 eV less.", "At a charge of +6 the defect can capture an electron from the conduction-band bottom, which frees 1.83 eV. The energy that the atoms then give to phonons is uncertain, since before they move the captured carrier may lie partly in a band, so it isn't given, and nor is what follows from it. Any error in HSE06's gap passes into these energies. This capture is at the level (+6/+5), 1.68 eV above the valence-band top and 1.83 eV below the conduction-band bottom. That isn't among the levels above, since the state at a charge of +5 misses being stable by 0.05 eV where it comes nearest. In that state, with one unpaired electron and 45% of the atoms' spin on one W, it has 7 O at 1.90 to 2.19 Å. Transitions within W's own d or f shells weren't calculated. The electron is taken from its band's edge, though by this method it first traps itself in this crystal, by 0.26 eV, which would lower the zero-phonon line by as much.", "Where W has a partly filled d or f shell, its levels are less sure, since r²SCAN misplaces such a shell. Much of the conduction-band bottom lies on Ce, whose 4f levels r²SCAN misplaces, so the defect's levels are less sure than usual. At a charge of +6 the correction for the cell's size is 3.1 eV. It takes the charge as a point, and hasn't been tested here at so high a charge, so what rests on that state is less sure than usual.", "These further numbers aren't settled. With a calculated band mass of 3.3 free-electron masses, a hydrogen-like model would bind the electron at a charge of +1 by roughly 0.22 eV, though it doesn't hold for so tight an orbit.", "Whether a charge more negative than +1 is stable isn't known, since that turns on an energy that this method can't give.", "These numbers aren't settled, and are only for information. With the Fermi level at the valence-band top, the formation energy came out at −0.30 eV or less at a charge of +1 and 3.15 eV or less at 0. A bound isn't a run's energy, but that of the next charge with a weakly bound carrier added.", "O₂ is taken as no richer than at 1000 K and 1 bar, and all else is at 0 K. With the Fermi level less than 1.92 eV above the valence-band top its energy is below zero, so it would form until it had pushed the Fermi level back.", "The size correction reaches 3.1 eV in the first supercell, so the energy at a charge of +6, +5 and +4 is less sure. The charge +3 is stable by only 0.01 eV, which is within this method's error, so it may not be stable at all. Each charge's spin was chosen at a k-point that splits degenerate levels, and in PBEsol unless another came close there, so a higher one may be the true one. Only its likeliest places were calculated, so a lower one may have been missed. Only the nearest neighbours are listed, so longer bonds may be left out. HSE06 often makes so wide a gap too narrow, by a few tenths of an eV or, in the widest, by over 2 eV, so levels may lie further from one edge or both than is given, and one just inside the true gap may be missed. The edges' error also passes into the formation energies of charged states, and of those with a shallow or localised carrier.", "This defect has no settled list of stable charges in HSE06 or DD-RSH-CAM, so the functionals aren't compared on those, or on whether it has donor or acceptor levels. Of the levels that can be compared, (+4/+3) differs most: r²SCAN, HSE06 and DD-RSH-CAM put it 57%, 61% and 52% of the way up their gaps, and differ by 9% of the gap. Levels that aren't settled in r²SCAN, HSE06 or DD-RSH-CAM are left out of this comparison, and the functionals may differ more on those. These results aren't independent: each hybrid starts from r²SCAN's structures and spins and tries no other charge, and r²SCAN takes HSE06's band edges. The programs differ too, since r²SCAN's energies are our DFT code's and a hybrid's are VASP's, which can account for part of any disagreement. In r²SCAN, the two programs put this defect's levels up to 0.19 eV apart, or 5.5% of the gap.", "This study doesn't settle the formation energy at a charge of +6, so no value is given for it."]}, "run_times": {"this_property": ["Our DFT code, r²SCAN single point, 7 runs: from 2 s (3 atoms, 6×6×6 k-mesh) to 4.8 min (61 atoms, 1 k-point, spin-polarised, charged cell) on 4 vCPUs, summing to 19 min.", "Our DFT code, HSE06 single point with band energies (3 atoms, 6×6×6 k-mesh, bands at 4 k-points): 15 s on 16 vCPUs (AMD EPYC).", "Our DFT code, r²SCAN single point with band energies (3 atoms, 432 k-points, bands at 4 k-points): 3 s on 4 vCPUs (AMD EPYC).", "Our DFT code, r²SCAN DFPT Γ-point phonons, permittivity and Born charges with their ground state (3 atoms, 7×7×7 k-mesh, 8×8×8 k-mesh for the field's response in a reduced basis, 12×12×12 k-mesh for the sum of the electric susceptibility): 41 s on 4 vCPUs (AMD EPYC).", "pydefect, finite-size charge corrections, 25 runs: 2 to 3 s each on 4 vCPUs, summing to 53 s.", "Its runs, timed or not, include those on the perfect crystal, and any on an element, but not those behind its hull of competing phases."]}}